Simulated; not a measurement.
{"formula": "Sc2Mn4Zn3C3", "space_group": "C2/c", "property": "orbital make-up of the electronic states", "method": {"name": "r²SCAN, with Löwdin's projections of the states", "program": "our DFT code", "known_error": "In our tests on 61 crystals, our DFT code and VASP agreed within 0.05 eV on a centre and 1 point on a share nine times in ten, but another choice of orbitals often changes a share by 10 to 60% of itself, and typically moves a centre by 0.1 eV, or by 0.3 for an early metal's d and 0.7 for a metal's p."}, "notes": ["Our DFT code projects the states on free atoms' orbitals, made orthogonal by Löwdin's method, and our own script averages over energy, so counts and shares are approximate.", "A shell's centre is the mean energy of the middle 80% of its filled states, over all its element's atoms, and its marks are the means around their 10% and 90% points. Its count includes its share of the bonds, so a formally empty shell has one too.", "In our tests against measurement (in arXiv:1505.05245 and arXiv:2007.11150), r²SCAN put the d states of Zn and Cd 1.6 to 3.2 eV too high.", "Energies are from the Fermi level, and states are counted down to −12 eV, or −17 for Sc 3d, Zn 3d and C 2p. A shell may have gaps between its marks, so its centre is a mean and needn't be a level. Weight in a distant band can pull a mark far out, and the centre too.", "Densities of states are of both spins, and are converged to about 5%, except beside narrow peaks and in dips. Those at the Fermi level are averaged over about 0.1 eV, so beside a steep edge they take in its tail.", "The rest of the states lies in shells that aren't named, such as most elements' outer s, or in no orbital, as between the atoms. Most metals' empty p shells aren't projected on, so their neighbours' counts and shares take in part of that weight.", "The d shell of Sc is wide enough to take in part of the neighbours' states, so its weight in the filled states and at the Fermi level can be too high.", "The remaining notes are on the crystal's structure and ground state.", "r²SCAN can give a metal moments that are too large, or that the real one lacks, and can choose the wrong order."], "structure": {"cell": {"a": 8.944, "b": 5.166, "c": 13.119, "beta": 103.59}, "sites": [["Sc", "8f", 0.0418, 0.0814, 0.8861], ["Mn", "8f", 0.1086, 0.4065, 0.075], ["Mn", "8f", 0.2298, 0.4209, 0.425], ["Zn", "4e", 0, 0.43, 0.25], ["Zn", "8f", 0.2437, 0.1581, 0.2511], ["C", "4c", 0.25, 0.25, 0], ["C", "8f", 0.0881, 0.2643, 0.4998]], "relaxed_in": "r²SCAN", "starting_structure": "a calculated one from the Open Quantum Materials Database"}, "values": {"filled_shells": {"Sc 3d": {"electrons_per_atom": 2.0, "centre_eV": -2.58, "lower_mark_eV": null, "upper_mark_eV": -0.4}, "Mn 3d": {"electrons_per_atom": 5.8, "centre_eV": -2.79, "lower_mark_eV": -5.5, "upper_mark_eV": -0.8}, "Zn 3d": {"electrons_per_atom": 9.9, "centre_eV": -7.35, "lower_mark_eV": -7.8, "upper_mark_eV": -6.9}, "C 2p": {"electrons_per_atom": 3.4, "centre_eV": -4.44, "lower_mark_eV": -6.2, "upper_mark_eV": -1.7}}, "states_at_the_fermi_level_per_eV_per_atom": 0.6, "mean_states_per_eV_per_atom_in_ranges_from_the_fermi_level": {"−1.5 to 0 eV": 0.55, "−0.3 to 0 eV": 0.47, "0 to 0.3 eV": 0.6, "0 to 1.5 eV": 0.55}, "shares_at_the_fermi_level_percent": {"Mn 3d": 58, "Sc 3d": 19, "C 2p": 7, "Zn 3d": 1, "the rest": 15}, "states_at_the_fermi_level_per_eV_per_atom_of_its_element": {"Sc 3d": 0.7, "Mn 3d": 1.04, "Zn 3d": 0.015, "C 2p": 0.18}}, "ground_state": {"method": "r²SCAN", "program": "our DFT code", "energy_above_hull_meV_per_atom": 0, "magnetic_order": "antiferromagnetic"}, "notes_on_the_results": {"notes": ["Part of Sc 3d lies far down, among the s bands, which pull its lower mark down to −7.8 eV, so that isn't given as a value.", "Within 1.5 eV of the Fermi level the density of states, per eV and atom and averaged over about 0.1 eV, is highest (0.83) at the lower end of that range. Within 1.5 eV of the Fermi level it is lowest (0.32) at −0.35 eV."]}, "run_times": {"this_property": ["Our DFT code, r²SCAN single point with density of states (24 atoms, 8×8×8 k-mesh, 15×15×15 k-mesh for the density of states, spin-polarised): 32 min on 16 vCPUs (Intel Xeon)."]}}